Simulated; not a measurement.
{"series": "Adatoms on Al(100)", "what_changes": "the adatom", "about": "These values are gathered from the members' own records, and the series may have further members that aren't given here. A pair of members is compared in the methods that have both. The methods disagree on it if two put it in opposite orders, each by more than any stated margin, and it's otherwise too close to tell if one is within that margin. Signs are counted likewise. A percentage is null where the mean size is within the margin. Agreement between methods doesn't show that they're right.", "quantities": [{"quantity": "barrier for hopping, in the easiest direction, in eV", "methods_and_checks": ["Plane-wave PAW in the DFT code. Sites and paths were searched on a learned potential that was corrected to each member's first method, and were converged in every semilocal one, while any hybrid's values are single points. A barrier for hopping is the highest saddle on the lowest route that was found from the adatom's lowest site to a copy of it, less that site's energy. On flat faces, mostly of metals, r²SCAN+rVV10's barriers have a median error of 26% against 87 measurements, which misses our mark of 20%."], "members": [{"member": "H", "r²SCAN+rVV10": 0.264, "PBEsol": 0.209, "RPBE": 0.202}, {"member": "C", "r²SCAN+rVV10": 0.916, "PBEsol": 0.758, "RPBE": 0.649}, {"member": "N", "r²SCAN+rVV10": 0.541, "PBEsol": 0.484, "RPBE": 0.488}, {"member": "F", "r²SCAN+rVV10": 0.221, "PBEsol": 0.21, "RPBE": 0.112}, {"member": "Na", "r²SCAN+rVV10": 0.139, "PBEsol": 0.135, "RPBE": 0.134}, {"member": "Mg", "r²SCAN+rVV10": 0.452, "PBEsol": 0.447, "RPBE": 0.43}, {"member": "Al", "r²SCAN+rVV10": 0.636, "PBEsol": 0.61, "RPBE": 0.574}, {"member": "Si", "note": "Its own record lists a doubt.", "r²SCAN+rVV10": 1.0, "PBEsol": 0.917, "RPBE": 0.875}, {"member": "P", "r²SCAN+rVV10": 0.988, "PBEsol": 0.922, "RPBE": 0.844}, {"member": "Cl", "r²SCAN+rVV10": 0.049, "PBEsol": 0.092, "RPBE": 0.031}, {"member": "Ti", "note": "Its own record lists a doubt.", "r²SCAN+rVV10": 0.805, "PBEsol": 0.794, "RPBE": 0.788}, {"member": "V", "r²SCAN+rVV10": 0.848, "PBEsol": 0.863, "RPBE": 0.798}, {"member": "Cr", "r²SCAN+rVV10": 0.672, "PBEsol": 0.767, "RPBE": 0.661}, {"member": "Mn", "r²SCAN+rVV10": 0.768, "PBEsol": 1.064, "RPBE": 0.854}, {"member": "Ni", "note": "Its own record lists a doubt, and the adatom is only metastable on the surface.", "r²SCAN+rVV10": 0.385, "PBEsol": 0.389, "RPBE": 0.36}, {"member": "Cu", "note": "Its own record lists a doubt.", "r²SCAN+rVV10": 0.57, "PBEsol": 0.571, "RPBE": 0.531}, {"member": "Zn"}, {"member": "Ga", "r²SCAN+rVV10": 0.516, "PBEsol": 0.508, "RPBE": 0.368}, {"member": "Ge", "r²SCAN+rVV10": 0.87, "PBEsol": 0.79, "RPBE": 0.725}, {"member": "Y", "r²SCAN+rVV10": 0.453, "PBEsol": 0.44, "RPBE": 0.433}, {"member": "Zr", "r²SCAN+rVV10": 0.745, "PBEsol": 0.641, "RPBE": 0.642}, {"member": "Pd", "note": "Its own record lists a doubt, and the adatom is only metastable on the surface.", "r²SCAN+rVV10": 0.441, "RPBE": 0.486}, {"member": "Ag", "r²SCAN+rVV10": 0.651, "PBEsol": 0.674, "RPBE": 0.49}, {"member": "In", "r²SCAN+rVV10": 0.305, "PBEsol": 0.304, "RPBE": 0.233}, {"member": "Sb", "r²SCAN+rVV10": 0.758, "PBEsol": 0.684, "RPBE": 0.643}, {"member": "Hf", "r²SCAN+rVV10": 0.805, "PBEsol": 0.713, "RPBE": 0.715}, {"member": "Pb", "r²SCAN+rVV10": 0.543, "PBEsol": 0.507, "RPBE": 0.458}, {"member": "Bi", "r²SCAN+rVV10": 0.671, "PBEsol": 0.606, "RPBE": 0.568}]}, {"quantity": "adsorption energy, in eV", "methods_and_checks": ["Plane-wave PAW in the DFT code. Sites and paths were searched on a learned potential that was corrected to each member's first method, and were converged in every semilocal one, while any hybrid's values are single points. An adsorption energy is from the clean slab and the free atom, and is negative where the atom binds. Against 26 measured adsorption energies of metal atoms, nearly all on metals, r²SCAN+rVV10's median error is 26% (0.53 eV; always guessing the measured median gives 15%), and it binds too strongly in 21. That misses our mark of 10%."], "members": [{"member": "H", "r²SCAN+rVV10": -2.295, "PBEsol": -2.334, "RPBE": -2.143}, {"member": "B", "r²SCAN+rVV10": -5.85, "PBEsol": -6.223, "RPBE": -5.486}, {"member": "C", "r²SCAN+rVV10": -7.012, "PBEsol": -7.581, "RPBE": -6.649}, {"member": "N", "r²SCAN+rVV10": -5.989, "PBEsol": -6.657, "RPBE": -5.806}, {"member": "O", "note": "Its own record lists a doubt, and the adatom is only metastable on the surface.", "r²SCAN+rVV10": -6.847, "PBEsol": -7.305, "RPBE": -6.455}, {"member": "F", "r²SCAN+rVV10": -5.245, "PBEsol": -5.529, "RPBE": -4.904}, {"member": "Na", "r²SCAN+rVV10": -1.819, "PBEsol": -1.757, "RPBE": -1.536}, {"member": "Mg", "r²SCAN+rVV10": -1.487, "PBEsol": -1.452, "RPBE": -1.095}, {"member": "Al", "r²SCAN+rVV10": -3.198, "PBEsol": -3.303, "RPBE": -2.803}, {"member": "Si", "note": "Its own record lists a doubt.", "r²SCAN+rVV10": -4.636, "PBEsol": -4.812, "RPBE": -4.184}, {"member": "P", "r²SCAN+rVV10": -4.615, "PBEsol": -4.915, "RPBE": -4.202}, {"member": "S", "r²SCAN+rVV10": -4.848, "PBEsol": -5.174, "RPBE": -4.481}, {"member": "Cl", "r²SCAN+rVV10": -3.513, "PBEsol": -3.679, "RPBE": -3.149}, {"member": "Ti", "note": "Its own record lists a doubt.", "r²SCAN+rVV10": -3.483, "PBEsol": -4.397, "RPBE": -3.639}, {"member": "V", "r²SCAN+rVV10": -3.402, "PBEsol": -3.942, "RPBE": -3.315}, {"member": "Cr", "r²SCAN+rVV10": -2.539, "PBEsol": -2.865, "RPBE": -2.325}, {"member": "Mn", "r²SCAN+rVV10": -2.669, "PBEsol": -3.345, "RPBE": -2.55}, {"member": "Co", "note": "Its own record lists a doubt, and the adatom is only metastable on the surface.", "r²SCAN+rVV10": -4.856, "PBEsol": -6.23, "RPBE": -4.794}, {"member": "Ni", "note": "Its own record lists a doubt, and the adatom is only metastable on the surface.", "r²SCAN+rVV10": -5.285, "PBEsol": -6.091, "RPBE": -4.84}, {"member": "Cu", "note": "Its own record lists a doubt.", "r²SCAN+rVV10": -3.93, "PBEsol": -4.006, "RPBE": -3.135}, {"member": "Zn", "r²SCAN+rVV10": -1.445, "PBEsol": -1.432, "RPBE": -0.771}, {"member": "Ga", "r²SCAN+rVV10": -2.981, "PBEsol": -3.092, "RPBE": -2.439}, {"member": "Ge", "r²SCAN+rVV10": -4.345, "PBEsol": -4.488, "RPBE": -3.775}, {"member": "Y", "r²SCAN+rVV10": -3.943, "PBEsol": -4.263, "RPBE": -3.594}, {"member": "Zr", "r²SCAN+rVV10": -4.475, "PBEsol": -5.384, "RPBE": -4.53}, {"member": "Nb", "note": "Its own record lists a doubt, and the adatom is only metastable on the surface.", "r²SCAN+rVV10": -4.379, "PBEsol": -5.402, "RPBE": -4.462}, {"member": "Mo", "note": "Its own record lists a doubt, and the adatom is only metastable on the surface.", "r²SCAN+rVV10": -3.436, "PBEsol": -4.683, "RPBE": -3.61}, {"member": "Rh", "note": "Its own record lists a doubt, and the adatom is only metastable on the surface.", "r²SCAN+rVV10": -7.116, "PBEsol": -8.11, "RPBE": -6.59}, {"member": "Pd", "note": "Its own record lists a doubt, and the adatom is only metastable on the surface.", "r²SCAN+rVV10": -5.427, "PBEsol": -5.672, "RPBE": -4.404}, {"member": "Ag", "r²SCAN+rVV10": -2.911, "PBEsol": -3.027, "RPBE": -2.167}, {"member": "In", "r²SCAN+rVV10": -2.696, "PBEsol": -2.766, "RPBE": -2.188}, {"member": "Sb", "r²SCAN+rVV10": -3.7, "PBEsol": -3.965, "RPBE": -3.216}, {"member": "Hf", "r²SCAN+rVV10": -4.638, "PBEsol": -5.214, "RPBE": -4.331}, {"member": "Ta", "note": "Its own record lists a doubt, and the adatom is only metastable on the surface.", "r²SCAN+rVV10": -5.165, "PBEsol": -6.046, "RPBE": -4.956}, {"member": "W", "note": "Its own record lists a doubt, and the adatom is only metastable on the surface.", "r²SCAN+rVV10": -4.717, "PBEsol": -5.808, "RPBE": -4.702}, {"member": "Ir", "note": "Its own record lists a doubt, and the adatom is only metastable on the surface.", "r²SCAN+rVV10": -8.893, "PBEsol": -9.747, "RPBE": -8.14}, {"member": "Pt", "note": "Its own record lists a doubt.", "r²SCAN+rVV10": -7.855, "PBEsol": -8.254, "RPBE": -6.836}, {"member": "Au", "r²SCAN+rVV10": -4.311, "PBEsol": -4.491, "RPBE": -3.371}, {"member": "Pb", "r²SCAN+rVV10": -3.575, "PBEsol": -3.776, "RPBE": -3.093}, {"member": "Bi", "r²SCAN+rVV10": -3.311, "PBEsol": -3.668, "RPBE": -2.931}], "agreement": {"margin": 0.02, "all methods": {"on_each_member's_sign": {"agree": 40, "disagree": 0}, "on_each_pair's_order": {"agree": 716, "disagree": 55, "too_close_to_tell": 9}}, "PBEsol against r²SCAN+rVV10": {"on_each_member's_sign": {"agree": 40, "disagree": 0}, "on_each_pair's_order": {"agree": 732, "disagree": 40, "too_close_to_tell": 8}, "mean_difference": -0.451, "mean_absolute_difference_as_percent_of_the_mean_size": 10.6, "mean_absolute_difference_in_changes_between_members_as_percent_of_their_mean_size": 22.7}, "RPBE against r²SCAN+rVV10": {"on_each_member's_sign": {"agree": 40, "disagree": 0}, "on_each_pair's_order": {"agree": 729, "disagree": 44, "too_close_to_tell": 7}, "mean_difference": 0.381, "mean_absolute_difference_as_percent_of_the_mean_size": 9.4, "mean_absolute_difference_in_changes_between_members_as_percent_of_their_mean_size": 17.5}}}, {"quantity": "barrier for exchange with a surface atom, in eV", "methods_and_checks": ["Plane-wave PAW in the DFT code. Sites and paths were searched on a learned potential that was corrected to each member's first method, and were converged in every semilocal one, while any hybrid's values are single points. In an exchange the adatom takes a surface atom's place, and that atom becomes the adatom. On flat faces, mostly of metals, r²SCAN+rVV10's barriers have a median error of 26% against 87 measurements, which misses our mark of 20%."], "members": [{"member": "Mg", "r²SCAN+rVV10": 0.369, "PBEsol": 0.35, "RPBE": 0.231}, {"member": "Al", "r²SCAN+rVV10": 0.244, "PBEsol": 0.171, "RPBE": 0.115}, {"member": "Si", "note": "Its own record lists a doubt.", "r²SCAN+rVV10": 0.612, "PBEsol": 0.381, "RPBE": 0.404}, {"member": "Ti", "note": "Its own record lists a doubt.", "r²SCAN+rVV10": 0.424, "PBEsol": 0.194, "RPBE": 0.176}, {"member": "V", "r²SCAN+rVV10": 0.46, "PBEsol": 0.156, "RPBE": 0.199}, {"member": "Cr", "r²SCAN+rVV10": 0.435, "PBEsol": 0.139, "RPBE": 0.198}, {"member": "Mn", "r²SCAN+rVV10": 0.302, "PBEsol": 0.101, "RPBE": 0.147}, {"member": "Cu", "note": "Its own record lists a doubt.", "r²SCAN+rVV10": 0.35, "PBEsol": 0.339, "RPBE": 0.351}, {"member": "Zn", "r²SCAN+rVV10": 0.416, "PBEsol": 0.378, "RPBE": 0.351}, {"member": "Ga", "r²SCAN+rVV10": 0.367, "PBEsol": 0.296}, {"member": "Ge", "r²SCAN+rVV10": 0.835, "PBEsol": 0.621}, {"member": "Y", "r²SCAN+rVV10": 0.392, "PBEsol": 0.311, "RPBE": 0.258}, {"member": "Zr", "r²SCAN+rVV10": 0.315, "PBEsol": 0.194, "RPBE": 0.18}, {"member": "Nb", "note": "Its own record lists a doubt, and the adatom is only metastable on the surface.", "r²SCAN+rVV10": 0.258, "PBEsol": 0.141, "RPBE": 0.143}, {"member": "Mo", "note": "Its own record lists a doubt, and the adatom is only metastable on the surface.", "r²SCAN+rVV10": 0.172, "PBEsol": 0.097, "RPBE": 0.11}, {"member": "Pd", "note": "Its own record lists a doubt, and the adatom is only metastable on the surface.", "RPBE": 0.278}, {"member": "Ag", "r²SCAN+rVV10": 0.497, "PBEsol": 0.4, "RPBE": 0.477}, {"member": "In", "r²SCAN+rVV10": 0.549, "PBEsol": 0.45}, {"member": "Hf", "r²SCAN+rVV10": 0.244, "PBEsol": 0.163, "RPBE": 0.146}, {"member": "Ta", "note": "Its own record lists a doubt, and the adatom is only metastable on the surface.", "r²SCAN+rVV10": 0.15, "PBEsol": 0.099, "RPBE": 0.097}, {"member": "Au", "r²SCAN+rVV10": 0.376, "PBEsol": 0.376, "RPBE": 0.42}], "agreement": {"margin": 0.02, "all methods": {"on_each_member's_sign": {"agree": 20, "disagree": 0}, "on_each_pair's_order": {"agree": 133, "disagree": 31, "too_close_to_tell": 26}}, "PBEsol against r²SCAN+rVV10": {"on_each_member's_sign": {"agree": 20, "disagree": 0}, "on_each_pair's_order": {"agree": 136, "disagree": 27, "too_close_to_tell": 27}, "mean_difference": -0.12, "mean_absolute_difference_as_percent_of_the_mean_size": 31.0, "mean_absolute_difference_in_changes_between_members_as_percent_of_their_mean_size": 60.3}, "RPBE against r²SCAN+rVV10": {"on_each_member's_sign": {"agree": 17, "disagree": 0}, "on_each_pair's_order": {"agree": 99, "disagree": 16, "too_close_to_tell": 21}, "mean_difference": -0.118, "mean_absolute_difference_as_percent_of_the_mean_size": 35.0, "mean_absolute_difference_in_changes_between_members_as_percent_of_their_mean_size": 73.8}}}]}